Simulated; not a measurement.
{"formula": "Sc3MoO7", "space_group": "C222_1", "property": "magnetic ordering temperature, exchange couplings and magnons", "method": {"name": "r²SCAN+U (U = 2.7 eV on Mo) fit to collinear orders' energies, with a classical Monte Carlo", "program": "The DFT code and UppASD 6.0.2", "known_error": "On oxides and fluorides with a U it was mostly too low, and came within a quarter of the measured ordering temperature for 7 of 9 in our first test but only 1 of 11 in a second, where it gave 0.1 to 2 times the measured one, and it was far too high for a ferromagnetic iodide."}, "notes": ["These values belong to the calculated collinear order, which may well not be the real one, and another order would have others.", "The couplings are from the energies of collinear orders, with the relaxed crystal held. 14 runs were made, in cells of up to 44 atoms. The k-meshes have 24 to 48 points.", "The Curie–Weiss temperature is much rougher than an ordering temperature, and can have the wrong sign where couplings compete.", "A coupling's neighbours are the number of such pairs that an atom of its first site has, on average.", "With the same couplings, quantum spins S would have mean-field and Curie–Weiss temperatures (S + 1)/S times as large as these classical ones.", "With a U the couplings and magnons may still be too strong. Classical spins order too low, which can hide that in the temperature.", "The remaining notes are on the crystal's structure and ground state.", "The gap in r²SCAN+U may be too narrow, but a U on Mo or W can also open a gap in a crystal that is really a metal.", "r²SCAN+U can choose the wrong magnetic order, or give one to a crystal that really has none.", "A U can give moments to a compound with one d electron that really has none, as it does the metal SrVO₃, and VO₂, whose ions really pair."], "caution": "The crystal's structure or ground state is in some doubt; see the notes after the results.", "structure": {"cell": {"a": 7.177, "b": 9.969, "c": 7.013}, "sites": [["Sc", "4a", 0.0437, 0, 0], ["Sc", "8c", 0.2298, 0.2653, 0.7571], ["Mo", "4a", 0.5055, 0, 0], ["O", "4b", 0, 0.1299, 0.25], ["O", "4b", 0, 0.5872, 0.25], ["O", "4b", 0, 0.8596, 0.25], ["O", "8c", 0.188, 0.3685, 0.0436], ["O", "8c", 0.2114, 0.3763, 0.4702]], "relaxed_in": "r²SCAN+U (U = 2.7 eV on Mo)", "starting_structure": "a calculated one from the Alexandria database"}, "values": {"curie_temperature_K": 7.2, "mean_field_temperature_K": 21, "curie_weiss_temperature_K": 21, "model_keeps_the_order": true, "magnon_bandwidth_meV": 24, "spin_wave_stiffness_meV_Å2": 15, "exchange_stiffness_pJ_per_m": 0.05, "mean_spins_with_what_they_induce_μB": {"Mo": 1.0}, "chief_couplings": [{"pair": "Mo–Mo", "distance_Å": 3.51, "neighbours": 2, "J_meV": 2.76}, {"pair": "Mo–Mo", "distance_Å": 6.14, "neighbours": 4, "J_meV": 0.03}, {"pair": "Mo–Mo", "distance_Å": 7.01, "neighbours": 2, "J_meV": -0.32}, {"pair": "Mo–Mo", "distance_Å": 7.03, "neighbours": 4, "J_meV": 0.1}]}, "ground_state": {"method": "r²SCAN+U", "program": "dft", "energy_above_hull_meV_per_atom": 78, "magnetic_order": "ferromagnetic", "kind_of_order_is_decided_in_this_method": false}, "notes_on_the_results": {"notes": ["They are fitted to E = −Σ J e·e over pairs of unit vectors, so a positive J favours parallel spins. There are 5 couplings, out to 7.2 Å, which take in those of longer bonds. Of the couplings, 1 is too small to tell from none, and taken as none. The fit has no separate term for one bond within that reach. The fit misses the energies by 0.03 meV per spin, where those energies span 5.9 meV per spin.", "All of one atom's couplings add up to: Mo +5.40 meV.", "In the model this order is stable against every small turn, so no spiral, canting or other order lies lower.", "The magnons are from linear spin-wave theory without anisotropy. Their stiffness is the geometric mean of three principal values that run from 6.2 to 42 meV Å².", "The remaining notes are on the crystal's structure and ground state.", "The magnetic order is undecided, since the lowest states are too close to rank with confidence.", "The gap depends on the order: in r²SCAN+U and on the same k-points, another state, with opposed spins and no net moment, has a gap that is 0.27 eV wider."]}, "run_times": {"this_property": ["r²SCAN+U single point, 2 runs (22 atoms, 48 k-points, spin-polarised): 28 to 37 s each on 4 vCPUs (AMD EPYC).", "r²SCAN+U single point, 12 runs (44 atoms, 24 k-points, spin-polarised): 21 to 34 s each on 16 vCPUs (AMD EPYC), summing to 5.3 min.", "UppASD, classical Heisenberg Monte Carlo temperature scan with the model's ground state and spin waves (2 spins and 12 couplings per cell, supercells of some thousands of spins): 17 s on 16 vCPUs (Intel Xeon).", "Together these used 93 vCPU-minutes."]}}